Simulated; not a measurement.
{"formula": "LiPtH2F8", "space_group": "P-1", "property": "magnetic ground state among collinear orders", "method": {"name": "r²SCAN+rVV10", "program": "dft", "known_error": "On insulators without a U in our tests, it told rightly whether a magnet has a net moment or is an antiferromagnet in 124 of 135, missed measured ordered moments by 0.4 μB on average, and gave an order to 9 of 22 that really have none. Its competing phases and elements may have used any of our builds. Put on one zero, their energies agreed within 0.13 meV per atom in nine of ten, but about one magnetic run in fifty ended in another state."}, "notes": ["The moments are spins alone, and a site's is that within a sphere whose radius is about 0.4 of its atom's shortest bond.", "A label such as F2 counts that element's sites, in the structure's order.", "The values with spin–orbit coupling rest on a further run, with no atom moved and the spins started along c. All the others leave it out.", "Without a U, the gap in r²SCAN+rVV10 of a compound with moments on an open d shell can be several times too narrow.", "The magnetic orders were compared without spin–orbit coupling, which is strong on Pt, and can change which is lowest."], "caution": "Some of these results are doubtful; see the notes after them.", "values": {"magnetic_order": "ferromagnetic", "kind_of_order_is_decided_in_this_method": false, "net_moment_μB_per_formula_unit": 1.0, "magnetisation_T": 0.089, "site_moments_μB": {"Pt": 0.37, "F2": 0.09, "F3": 0.14}, "with_spin_orbit": {"sizes_of_spin_moments_μB": {"Pt": 0.28}, "net_spin_moment_μB_per_formula_unit": 0.75}, "without_it_on_the_same_k_points": {"sizes_of_spin_moments_μB": {"Pt": 0.37}, "net_spin_moment_μB_per_formula_unit": 1.0}, "list_of_orders": [{"order": "parallel spins", "energy_meV_per_magnetic_atom": 0}, {"order": "spins opposed in none of the Pt–Pt pairs at 4.50 Å, none at 4.81 Å and all at 6.09 Å", "energy_meV_per_magnetic_atom": 0.0}, {"order": "spins opposed in all of the Pt–Pt pairs at 4.50 Å, none at 4.81 Å and none at 6.09 Å", "energy_meV_per_magnetic_atom": 0.6}, {"order": "spins opposed in all of the Pt–Pt pairs at 4.50 Å, none at 4.81 Å and all at 6.09 Å", "energy_meV_per_magnetic_atom": 0.6}]}, "structure": {"cell": {"a": 4.498, "b": 4.806, "c": 6.087, "alpha": 81.93, "beta": 89.05, "gamma": 89.45}, "sites": [["Li", "1a", 0, 0, 0], ["Pt", "1b", 0, 0, 0.5], ["H", "2i", 0.2541, 0.4924, 0.8543], ["F", "2i", 0.2277, 0.8187, 0.7484], ["F", "2i", 0.228, 0.8603, 0.2757], ["F", "2i", 0.2429, 0.317, 0.4787], ["F", "2i", 0.2597, 0.3221, 0.9544]], "relaxed_in": "r²SCAN+rVV10", "starting_structure": "a calculated one from the Alexandria database"}, "ground_state": {"method": "r²SCAN+rVV10", "program": "dft", "energy_above_hull_meV_per_atom": 27}, "notes_on_the_results": {"notes": ["By their coarse meshes of k-points, the list's energies can be several meV off.", "The magnetic order is undecided, since the lowest states are too close to rank with confidence. One of them has opposed spins and no net moment, and the values are for another.", "This is the lowest state found from ten collinear starts. The list's distances and energies, per Pt, are from rougher runs with fewer k-points, on the structure relaxed from parallel spins. With the full k-points, and relaxed only where that promised a gain, the best other state lies within 0.1 meV per Pt of it. In the rougher runs, an opposed order at +3.4 meV per Pt has a gap in r²SCAN+rVV10 that is 0.07 eV wider than parallel spins'. The list leaves out further states, from +3.4 up."]}}